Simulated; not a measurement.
{"formula": "Tb2Au5F21", "space_group": "P-1", "property": "Mössbauer parameters", "of": {"nucleus": "197Au"}, "method": {"name": "r²SCAN", "program": "our DFT code", "known_error": "Those of linear gold(I) were 11 to 38% too small, and those of square-planar gold(III) up to 1.9 mm/s off, most of all where the measured one is near zero."}, "notes": ["Spin–orbit coupling is left out, which can move the gradients at and beside Au. In our tests it moved some heavy elements' by next to nothing, and Bi's in Bi₂Se₃ by over half.", "The remaining notes are on the crystal's structure and ground state.", "Tb is calculated as trivalent, with its 4f electrons held in the core, so their moment and levels are left out. Its PAW file is pslibrary's, regenerated with an added f projector that was set by agreement with VASP.", "Tb's filled 4f level can really lie above the anions' bands, and narrow the gap greatly.", "The gap in r²SCAN is usually too narrow, unless a real 4f level lies inside it.", "With spin–orbit coupling a gap in r²SCAN is usually too narrow, so it needn't be nearer the real one than the gap without.", "The ground state's values with spin–orbit coupling are our DFT code's without it, plus the changes that VASP finds in r²SCAN, since our DFT code can't add it with our PAW files that hold 4f electrons in the core."], "caution": "The crystal's structure or ground state is in some doubt; see the notes after the results.", "structure": {"cell": {"a": 7.848, "b": 9.049, "c": 11.883, "alpha": 89.11, "beta": 87.04, "gamma": 87.2}, "sites": [["Tb", "2i", 0.1661, 0.1834, -0.0026], ["Tb", "2i", 0.1782, 0.3117, 0.4942], ["Au", "2i", 0.0576, 0.5077, 0.7876], ["Au", "2i", 0.0606, 0.9813, 0.7007], ["Au", "2i", 0.3152, 0.7209, 0.4052], ["Au", "2i", 0.3363, 0.7759, 0.0938], ["Au", "2i", 0.471, 0.7487, 0.7616], ["F", "1a", 0, 0, 0], ["F", "1g", 0, 0.5, 0.5], ["F", "2i", 0.0073, 0.1409, 0.4201], ["F", "2i", 0.0727, 0.398, 0.0891], ["F", "2i", 0.0836, 0.1207, 0.1889], ["F", "2i", 0.0937, 0.3848, 0.3103], ["F", "2i", 0.0736, 0.7239, 0.3753], ["F", "2i", 0.0995, 0.7322, 0.0735], ["F", "2i", 0.1455, 0.1086, 0.8115], ["F", "2i", 0.2006, 0.4153, 0.6686], ["F", "2i", 0.2052, 0.0835, 0.592], ["F", "2i", 0.2033, 0.3983, 0.8892], ["F", "2i", 0.2854, 0.7154, 0.8674], ["F", "2i", 0.3153, 0.7396, 0.6444], ["F", "2i", 0.3256, 0.9661, 0.0138], ["F", "2i", 0.3357, 0.5089, 0.4432], ["F", "2i", 0.3039, 0.9231, 0.3602], ["F", "2i", 0.3556, 0.5938, 0.1761], ["F", "2i", 0.3477, 0.2116, 0.3511], ["F", "2i", 0.3788, 0.2425, 0.1121], ["F", "2i", 0.4281, 0.1859, 0.884], ["F", "2i", 0.4458, 0.2682, 0.565]], "relaxed_in": "r²SCAN", "starting_structure": "a measured one from the Crystallography Open Database"}, "values": {"sites": {"Au1": {"isomer_shift_mm_per_s": null, "quadrupole_splitting_mm_per_s": -2.77, "Vzz_1e21_V_per_m2": -25.9, "asymmetry": 0.25, "Vzz_axis": "at 88° to its shortest bond (to F)"}, "Au2": {"isomer_shift_mm_per_s": null, "quadrupole_splitting_mm_per_s": -2.9, "Vzz_1e21_V_per_m2": -27.4, "asymmetry": 0.04, "Vzz_axis": "at 88° to its shortest bond (to F)"}, "Au3": {"isomer_shift_mm_per_s": null, "quadrupole_splitting_mm_per_s": -2.63, "Vzz_1e21_V_per_m2": -24.5, "asymmetry": 0.25, "Vzz_axis": "at 90° to its shortest bond (to F)"}, "Au4": {"isomer_shift_mm_per_s": null, "quadrupole_splitting_mm_per_s": -2.29, "Vzz_1e21_V_per_m2": -21.3, "asymmetry": 0.28, "Vzz_axis": "at 87° to its shortest bond (to F)"}, "Au5": {"isomer_shift_mm_per_s": null, "quadrupole_splitting_mm_per_s": -1.73, "Vzz_1e21_V_per_m2": -16.2, "asymmetry": 0.16, "Vzz_axis": "at 89° to its shortest bond (to F)"}}}, "ground_state": {"method": "r²SCAN", "program": "our DFT code", "energy_above_hull_meV_per_atom": 0, "magnetic_order_without_4f_moments": "none"}, "notes_on_the_results": {"notes": ["The parameters are for atoms at rest. Velocities are for the γ ray of 77.3 keV. The splitting has the sign of eQVzz, for the ground level's tabulated quadrupole moment Q of +547 mb (Stone, IAEA, INDC(NDS)-0833, 2021). A site's number counts its element's sites in the structure's order.", "At Au1 the isomer shift comes out as −1.02 mm/s.", "At Au2 the isomer shift comes out as −1.12 mm/s.", "At Au3 the isomer shift comes out as −0.90 mm/s.", "At Au4 the isomer shift comes out as −0.71 mm/s.", "At Au5 the isomer shift comes out as −0.42 mm/s.", "By Löwdin's projections in our DFT code, Au1's d orbitals hold 8.80 electrons, and dxy + dx²−y² − (dxz + dyz)/2 − dz² is −0.93, with z along the axis of Vzz; Au2's d orbitals hold 8.80 electrons, and dxy + dx²−y² − (dxz + dyz)/2 − dz² is −0.94, with z along the axis of Vzz; Au3's d orbitals hold 8.81 electrons, and dxy + dx²−y² − (dxz + dyz)/2 − dz² is −0.91, with z along the axis of Vzz. These counts move charge from anions to cations, so they compare only between sites with like neighbours, and to about 0.03 electron. A positive imbalance makes Vzz more positive, but uneven p orbitals, which aren't counted, often outweigh it.", "The isomer shift is against a source in Pt, from the density at the nucleus by a straight line that is fitted to the measured shifts of 12 sites. It misses those by nearly a fifth of their range, so the shift isn't given as a value. Any hyperfine field from the 4f moments of Tb is left out.", "The remaining notes are on the crystal's structure and ground state.", "The ground state's band edges weren't searched for again with spin–orbit coupling, so its gap with that may be too wide."]}, "run_times": {"this_property": ["Our DFT code, r²SCAN single point with electric field gradients (56 atoms, 48 k-points): 53 s on 16 vCPUs (Intel Xeon).", "Our DFT code, r²SCAN single point (56 atoms, 48 k-points): 84 s on 16 vCPUs (AMD EPYC).", "Together these used 37 vCPU-minutes."]}}